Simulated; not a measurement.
{"formula": "SbNSe", "space_group": "P2_1/c", "property": "band gap under pressure", "method": {"name": "r²SCAN+rVV10, from cells of slightly less and more volume with the shape and atoms relaxed, at 0 K", "program": "dft", "known_error": "In our tests of r²SCAN on nine mostly stiff crystals without moments, the gap's dE/d ln V was on average 1.0 eV from the measured one and its dE/dP 7 meV per GPa, though a soft crystal's error per GPa can be many times that."}, "notes": ["Its molecules, chains or layers are only weakly bound to one another, so the modulus, and any slope per GPa, is rough.", "The slopes leave out spin–orbit coupling, which can change them.", "The remaining notes are on the crystal's structure and ground state.", "The gap in r²SCAN+rVV10 is typically 20 to 30% too narrow, by our tests.", "With spin–orbit coupling a gap in r²SCAN+rVV10 is usually too narrow, so it needn't be nearer the real one than the gap without."], "structure": {"cell": {"a": 8.624, "b": 5.046, "c": 8.933, "beta": 98.01}, "sites": [["Sb", "4e", 0.0934, 0.1711, 0.4165], ["N", "4e", 0.4947, 0.1062, 0.0108], ["Se", "4e", 0.171, 0.6919, 0.7288]], "relaxed_in": "r²SCAN+rVV10", "starting_structure": "a calculated one from the Open Quantum Materials Database"}, "values": {"gap_slope_with_pressure_meV_per_GPa": -246, "gap_slope_with_log_volume_eV": 1.45, "least_direct_gap_slope_with_log_volume_eV": 2.32, "hydrostatic_bulk_modulus_GPa": 5.9}, "ground_state": {"method": "r²SCAN+rVV10", "program": "dft", "energy_above_hull_meV_per_atom": 90, "band_gap_eV": 1.37, "band_gap_with_spin_orbit_eV": 1.27, "magnetic_order": "none"}, "notes_on_the_results": {"notes": ["With 2% less and more volume (steps of 0.02 in ln V), and the shape and atoms relaxed, the pressure changes by +0.13 and −0.11 GPa, which is a bulk modulus of 5.9 GPa. Each 1% of volume changes a by 0.60%, b by 0.46% and c by −0.07%, and the angles too.", "The r²SCAN+rVV10 gap changes by −28 meV when squeezed and by +30 meV when stretched, so dE/d ln V is 1.45 eV and dE/dP is −245.9 meV per GPa.", "The least direct gap changes by −47 meV when squeezed and by +46 meV when stretched, so its dE/d ln V is 2.32 eV and its dE/dP is −393.0 meV per GPa."]}, "run_times": {"this_property": ["r²SCAN+rVV10 relaxation in a fixed cell, 9 runs (12 atoms, 120 k-points): from 22 s (5 steps) to 74 s (7 steps) on 16 vCPUs (Intel Xeon), summing to 6.1 min.", "r²SCAN+rVV10 single point with band energies, 3 runs (12 atoms, 24 k-points, bands at 58 k-points): 10 to 16 s each on 16 vCPUs (Intel Xeon), summing to 36 s.", "Together these used 1.8 vCPU-hours."]}}